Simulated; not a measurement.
{"formula": "KSmS2", "space_group": "R-3m", "property": "relaxed structure and formation energy", "method": {"name": "r²SCAN+rVV10", "program": "our DFT code", "known_error": "On compounds with a large volume per atom in our tests, it missed measured formation enthalpies by 0.06 eV per atom and volumes by 1.7% on average. Its competing phases and elements may have used one too. Put on one zero, their energies agreed within 0.13 meV per atom in nine of ten, but about one magnetic run in fifty ended in another state."}, "notes": ["A learned potential took the relaxation's first steps, and DFT finished it. No distortion of lower symmetry was looked for, except any that an order of spins or orbitals brings, so the crystal may be unstable against one.", "The hull is built from a list of measured and predicted phases of these elements, in the same method. Most of those were relaxed by a learned potential and then loosely by DFT, which in a few left the potential's cell as it was.", "The formation energy is relative to bcc K, rhombohedral Sm and orthorhombic S₈.", "Our list of phases has no other structure of this formula, so none was compared.", "Sm is calculated as trivalent, with its 4f electrons held in the core, so their moment and levels are left out. Its PAW file is pslibrary's, regenerated with an added f projector that was set by agreement with VASP.", "Holding 4f in the core leaves false steps in formation energy from one lanthanide to the next. The energy above the hull mostly cancels these steps. A frozen 4f shell overstates the lanthanides' contraction. In our r²SCAN tests against measured cells, insulators' volumes were typically 2% too large with Pr or Nd and 1 to 2% too small with Dy to Tm, against 0.5% too large with Y, La or Lu. Sm's empty 4f level may really lie below the conduction band, and narrow the gap.", "The gap in r²SCAN+rVV10 is usually too narrow, unless a real 4f level lies inside it."], "values": {"formation_energy_eV_per_atom": -2.176, "energy_above_hull_meV_per_atom": 0, "band_gap_eV": 2.55, "gap_is_direct": false, "least_direct_gap_eV": 3.1, "density_g_per_cm3": 3.96, "volume_Å3_per_atom": 26.61, "magnetic_order_without_4f_moments": "none", "dimensions_of_bonding": 3, "is_polar": false, "nearest_neighbours_Å": {"Sm–S": 2.82, "K–S": 3.18}, "neighbours": {"K": "6 S at 3.18 Å [KS₆ octahedron, angles 80 to 100°]", "Sm": "6 S at 2.82 Å [SmS₆ octahedron, angles 86 to 94°]", "S": "3 Sm at 2.82 Å and 3 K at 3.18 Å"}, "lowest_mixture_of_other_formulas": [{"formula": "Sm2S3", "space_group": "Pnma", "share_of_atoms": 0.625, "formation_energy_eV_per_atom": -2.435, "structure_is_from": "the Materials Project"}, {"formula": "K2S", "space_group": "Fm-3m", "share_of_atoms": 0.375, "formation_energy_eV_per_atom": -1.27, "structure_is_from": "the Materials Project"}], "energy_above_that_mixture_meV_per_atom": -178}, "measured": ["Measured at 293 K: a = 4.117 Å and c = 21.888 Å (Havlák et al., Acta Crystallographica C, 2015; COD 2020010). The relaxed volume is 0.6% smaller. In the measured cell, the relaxed fractional coordinates put every atom within 0.03 Å of its measured place.", "Measured: volume 26.78 Å³/atom (293 K, diffraction)."], "structure": {"cell": {"a": 4.11, "c": 21.831}, "sites": [["K", "3a", 0, 0, 0], ["Sm", "3b", 0, 0, 0.5], ["S", "6c", 0, 0, 0.2362]], "relaxed_in": "r²SCAN+rVV10", "before_relaxation": {"source": "a measured one from the Crystallography Open Database", "space_group": "R-3m", "cell": {"a": 4.117, "c": 21.888}, "sites": [["K", "3a", 0, 0, 0], ["Sm", "3b", 0, 0, 0.5], ["S", "6c", 0, 0, 0.2352]]}}, "notes_on_the_results": {"notes": ["Through its 6 S, Sm shares edges with 6 Sm. That count leaves out K.", "The relaxed crystal is itself among the listed phases, one from the Materials Project, and the Materials Project or the COD lists a sample in its space group.", "No moments survive from a start with parallel spins.", "The band gap is indirect, from Γ to the zone-boundary point k = (0, 0.5, 1). The least direct gap lies at the zone-boundary point k = (0, 0.5, 1). Here k is in the reciprocal axes of the conventional cell."]}, "run_times": {"relaxation_and_ground_state": ["Our DFT code, r²SCAN+rVV10 single point, 2 runs (4 atoms): 6 s (392 k-points) and 8 s (108 k-points, spin-polarised) on 4 vCPUs (AMD EPYC).", "Our DFT code, r²SCAN+rVV10 relaxation (4 atoms, 108 k-points, 5 steps): 6 s on 4 vCPUs (AMD EPYC).", "Our DFT code, r²SCAN+rVV10 single point with band energies, 2 runs (4 atoms, 108 k-points): 5 s (bands at 8 k-points) and 6 s (bands at 68 k-points) on 4 vCPUs (AMD EPYC).", "Together these used 2.1 vCPU-minutes."]}}